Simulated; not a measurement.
{"formula": "IrZn2", "space_group": "P4/mmm", "property": "relaxed structure and formation energy", "method": {"name": "r²SCAN", "program": "dft", "known_error": "On alloys and other crystals with few anions or none in our tests, it missed measured formation enthalpies by 0.05 eV per atom and volumes by 1.5% on average. Its competing phases and elements may have used one too. Put on one zero, their energies agreed within 0.13 meV per atom in nine of ten, but about one magnetic run in fifty ended in another state."}, "notes": ["A learned potential took the relaxation's first steps, and DFT finished it. No distortion of lower symmetry was looked for, except any that an order of spins or orbitals brings, so the crystal may be unstable against one.", "The values with spin–orbit coupling rest on a further run, with no atom moved. All the others leave it out.", "The hull is built from a list of measured and predicted phases of these elements, in the same method. Most of those were relaxed by a learned potential and then loosely by DFT, which in a few left the potential's cell as it was.", "In our tests the cohesive energies of 22 transition metals missed by 0.4 eV per atom on average, and a compound carries its elements' errors in proportion.", "The states at the Fermi level are averaged over about 0.1 eV.", "The formation energy is relative to fcc Ir and hcp Zn."], "values": {"formation_energy_eV_per_atom": -0.268, "energy_above_hull_meV_per_atom": 28, "cohesive_energy_eV_per_atom": 3.62, "band_gap_eV": 0.0, "states_at_fermi_level_per_eV_per_atom": 0.31, "unenhanced_sommerfeld_coefficient_mJ_per_K2_per_mol_of_atoms": 0.74, "density_g_per_cm3": 10.69, "volume_Å3_per_atom": 16.72, "magnetic_order": "none", "formation_energy_with_spin_orbit_eV_per_atom": -0.26, "band_gap_with_spin_orbit_eV": 0.0, "states_at_fermi_level_with_spin_orbit_per_eV_per_atom": 0.35, "dimensions_of_bonding": 3, "is_polar": false, "nearest_neighbours_Å": {"Ir–Zn": 2.54}, "neighbours": {"Ir": "8 Zn at 2.54 Å and 2 Ir at 2.81 Å", "Zn": "4 Ir at 2.54 Å and 6 Zn (2 at 2.81 and 4 at 2.99 Å)"}, "lowest_mixture_of_other_formulas": [{"formula": "Ir4Zn9", "space_group": "I4/mmm", "share_of_atoms": 0.867, "formation_energy_eV_per_atom": -0.305, "structure_is_from": "our own calculations"}, {"formula": "IrZn", "space_group": "C2/m", "share_of_atoms": 0.133, "formation_energy_eV_per_atom": -0.24, "structure_is_from": "OQMD"}], "energy_above_that_mixture_meV_per_atom": 28}, "measured": ["Measured on IrZn2 (phase not stated): band gap 0 eV (a metal, no gap)."], "structure": {"cell": {"a": 4.222, "c": 2.814}, "sites": [["Ir", "1a", 0, 0, 0], ["Zn", "2e", 0, 0.5, 0.5]], "relaxed_in": "r²SCAN", "before_relaxation": {"source": "a calculated one, made by putting other elements into a structure from the Materials Project or the Crystallography Open Database and relaxing it with the learned potential PET-OMat", "space_group": "P4/mmm", "cell": {"a": 4.283, "c": 2.839}, "sites": [["Ir", "1a", 0, 0, 0], ["Zn", "2e", 0, 0.5, 0.5]]}}, "notes_on_the_results": {"notes": ["Another structure of this formula, one from OQMD in space group Cmcm, lies 22 meV per atom below the crystal. That structure has a formation energy of −0.290 eV per atom and 13.6 Å³ per atom, and is listed with 6 atoms in its primitive cell. On its own mesh of k-points, that structure's gap is zero in r²SCAN.", "No lower state came from starting with parallel spins."]}, "run_times": {"relaxation_and_ground_state": ["r²SCAN single point, 4 runs (3 atoms): from 3 s (160 k-points, spin-polarised) to 5 s (648 k-points, spin-polarised, light settings) on 4 vCPUs, summing to 16 s.", "r²SCAN relaxation (3 atoms, 784 k-points, 5 steps): 8 s on 4 vCPUs (Intel Xeon Platinum 8488C).", "r²SCAN relaxation (3 atoms, 4,114 k-points, 5 steps): 7 s on 16 vCPUs (AMD EPYC).", "r²SCAN single point with band energies (3 atoms, 882 k-points, bands at 375 k-points): 8 s on 4 vCPUs (Intel Xeon 6975P-C).", "r²SCAN single point with density of states (3 atoms, 2,744 k-points): 11 s on 4 vCPUs (Intel Xeon 6975P-C).", "r²SCAN+SOC single point with density of states (3 atoms, 2,744 k-points): 6 s on 16 vCPUs (AMD EPYC).", "Together these used 6.3 vCPU-minutes."]}}